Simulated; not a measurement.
{"formula": "Sr3In8", "space_group": "Immm", "property": "electric field gradients and quadrupole couplings", "method": {"name": "r²SCAN", "program": "dft", "known_error": "In our tests on 74 crystals, 83 quadrupole couplings of various elements lay typically 10% from the measured ones, and within 25% four times in five, though small ones can be far off."}, "notes": ["The gradients are for atoms at rest. Vzz is the tensor's principal value of largest size. A coupling is the size of eQVzz/h, for the isotope's tabulated quadrupole moment Q (Stone, IAEA, INDC(NDS)-0833, 2021). A site's number counts its element's sites in the structure's order.", "Spin–orbit coupling is left out, which can move the gradients at and beside In. In our tests it moved some heavy elements' by next to nothing, and Bi's in Bi₂Se₃ by over half."], "caution": "Some of these results are doubtful; see the notes after them.", "structure": {"cell": {"a": 4.785, "b": 4.868, "c": 29.049}, "sites": [["Sr", "2a", 0, 0, 0], ["Sr", "4j", 0.5, 0, 0.3542], ["In", "4i", 0, 0, 0.2507], ["In", "4i", 0, 0, 0.4519], ["In", "4j", 0.5, 0, 0.0945], ["In", "4j", 0.5, 0, 0.1907]], "relaxed_in": "r²SCAN", "starting_structure": "a calculated one from the Open Quantum Materials Database"}, "values": {"sites": {"Sr1": {"Vzz_1e21_V_per_m2": 0.94, "asymmetry": 0.59, "isotope": "87Sr", "quadrupole_coupling_size_MHz": 6.96, "highest_NQR_line_MHz": 1.13}, "Sr2": {"Vzz_1e21_V_per_m2": 0.64, "asymmetry": 0.91, "isotope": "87Sr", "quadrupole_coupling_size_MHz": 4.69, "highest_NQR_line_MHz": 0.726}, "In1": {"Vzz_1e21_V_per_m2": -9.17, "asymmetry": 0.12, "Vzz_axis": "along c", "isotope": "115In", "quadrupole_coupling_size_MHz": 171, "highest_NQR_line_MHz": 28.5}, "In2": {"Vzz_1e21_V_per_m2": 6.84, "asymmetry": 0.02, "Vzz_axis": "along a", "isotope": "115In", "quadrupole_coupling_size_MHz": 128, "highest_NQR_line_MHz": 21.3}, "In3": {"Vzz_1e21_V_per_m2": 5.61, "asymmetry": 0.59, "Vzz_axis": "along a", "isotope": "115In", "quadrupole_coupling_size_MHz": 105, "highest_NQR_line_MHz": 17.0}, "In4": {"Vzz_1e21_V_per_m2": -4.28, "asymmetry": 0.56, "Vzz_axis": "along c (towards a neighbouring In)", "isotope": "115In", "quadrupole_coupling_size_MHz": 79.9, "highest_NQR_line_MHz": 13.0}}}, "ground_state": {"method": "r²SCAN", "program": "dft", "energy_above_hull_meV_per_atom": 36, "magnetic_order": "none"}, "notes_on_the_results": {"notes": ["At In4, a coarser mesh of k-points changes the gradient by 5%.", "By Löwdin's projections, In1's p orbital along the axis of Vzz holds 0.76 electrons, and the two across it 0.60 each on average; In2's p orbital along the axis of Vzz holds 0.79 electrons, and the two across it 0.75 each on average; In3's p orbital along the axis of Vzz holds 0.81 electrons, and the two across it 0.76 each on average. These counts move charge from anions to cations, so they compare only between sites with like neighbours, and to about 0.03 electron. In our tests an imbalance of under 0.2 electron followed the gradient poorly.", "At Sr1 and Sr2, a coarser mesh of k-points may change the gradient by up to a quarter, or by 0.04 × 10²¹ V/m² where it is small.", "Where the asymmetry is near 1, Vzz's sign and axis say little."]}, "run_times": {"this_property": ["r²SCAN single point with electric field gradients (11 atoms, 675 k-points): 16 s on 16 vCPUs (AMD EPYC).", "r²SCAN single point with electric field gradients (11 atoms, 256 k-points): 34 s on 4 vCPUs (AMD EPYC).", "r²SCAN single point (11 atoms, 256 k-points): 49 s on 4 vCPUs (AMD EPYC).", "Together these used 9.8 vCPU-minutes."]}}